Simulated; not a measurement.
{"material": "amorphous SiO₂/largely crystalline HfO₂ with an oxide layer of 50% P and 50% Zr", "family": "dipole layers between amorphous silica and largely crystalline hafnia", "design": {"dopant": "Zr", "codopant": "P", "share": 50}, "added_cations_1e14_per_cm2": {"P": 3.63, "Zr": 3.63}, "method": "Learned potentials made this structure. NEP89 quenched the two films, and PET-MAD relaxed them, and then, with every mass set to 25 u, melted the middle of the stack at 5000 K, held it at 3200 K for 4.5 ps, cooled it to 1400 K in 9 ps and then to 100 K, and relaxed it. r²SCAN at 500 eV (PAW, Γ point, dipole correction) then relaxed it for up to 12 steps, towards 0.12 eV/Å. Atoms tagged 0 stayed where the potentials put them, and those tagged 2 moved as one body. The undoped stacks' and crystalline oxides' values were calculated beforehand in the DFT code, with the same PAW files. A threshold shift is the vacuum step of a blank, which is the same stack with a layer of HfO₂, less this stack's. In trials with P alone, no chain of bonds joined the silica to the hafnia in 3 of 16 cells. The shift of such a cell is that of two separate faces with the oxide between them, and not of a bonded gate stack.", "check_against_measurements": "This method missed its check: for six elements, differences between mean shifts were 0.32 V off, where 0.25 was allowed and predicting no change gives 0.44. That supports a large change's direction, and not its size. The other quantities are unchecked. No measured shift was compared for P. No measured shift was compared for Zr.", "limits": "There is no silicon channel, gate metal or fixed charge, and the layer was put at the interface by hand. The potentials have no explicit long-range electrostatics. PET-MAD's energies favour large dipoles more than r²SCAN's do, so it probably exaggerates differences between layers. The slab's free faces can set its gap. The melt's height is fixed by an assumed volume for each oxide, which the added thickness mostly repeats.", "note": "This is one small glass. Its step scatters from glass to glass by 0.6 to 1.2 V, depending on the layer, so only the mean of many is a prediction. A state's shares are as the DFT code divides it among the atoms, and another division would give other shares.", "zero_of_the_shifts": "The blank only adds HfO₂ to HfO₂, which should shift nothing, yet its vacuum step lies 0.26 ± 0.05 V from that of the stack with no layer, for an unknown cause. So the zero of these shifts is unsure by about that much, and those from the blank were mostly more negative than the measured ones.", "threshold_shift_of_all_cells_V": {"mean": -0.347, "standard_error": 0.082, "cells": 127, "mean_from_the_stack_with_no_layer": -0.082}, "r2SCAN": {"vacuum_step_hafnia_less_silica_eV": -0.557, "slab_gap_eV": 3.619, "highest_filled_state_shares": {"O": 0.96, "Si": 0.0, "Hf": 0.04, "P": 0.0, "Zr": 0.0}, "lowest_empty_state_shares": {"O": 0.4, "Si": 0.02, "Hf": 0.55, "P": 0.02, "Zr": 0.01}, "threshold_shift_V": -0.944, "largest_force_left_eV_per_angstrom": 0.112, "dopants": {"P": {"effective_coordination_number": 3.85, "oxygen_bond_angstrom": 1.538, "share_of_its_oxygens_on_Si": 0.07, "share_of_its_oxygens_on_Hf": 0.53}, "Zr": {"effective_coordination_number": 4.93, "oxygen_bond_angstrom": 2.048, "share_of_its_oxygens_on_Si": 0.16, "share_of_its_oxygens_on_Hf": 0.58}}, "Si_O_Si_bridges": 45, "oxygens_on_one_Si": 5, "O_O_bonds": 0}, "structure_from_the_learned_potentials": {"cell_angstrom": [10.5, 10.5, 30.0], "elements": "O Si O O O O Si O O O Si O O O Si O O Si O Si O Si O O O Si O Si Si O Si Si O O O O Si O O O O O Si O O O O O Si Si Si Si O O O O O O O O Si O O Si Si Si O O Si O Si O O Hf O Hf Hf Hf Hf O Hf O Hf Hf O O Hf O Hf O Hf O Hf O O Hf O O O Hf O Hf O O O O O O O O O O Hf O O O O O O O O O O O Hf Hf Hf O Hf O O Hf O O O O Hf O Hf O Hf O O O P O O O O Zr Zr O O P P O O P O Zr O O O O O O O Zr O O", "tags": "01010000100110100100010101110100001000111101111011010101101111101001001111221122122112121211222211111221222112212122211112221221111212111222212111111111111111111111111111", "positions_angstrom": [[2.121, 7.28, 5.321], [6.474, 9.391, 9.837], [10.264, 1.556, 8.056], [3.04, 1.637, 14.638], [2.691, 8.242, 7.811], [8.355, 8.876, 6.876], [4.831, 10.38, 6.205], [0.05, 10.174, 6.095], [5.058, 3.012, 13.463], [6.27, 8.581, 8.444], [0.687, 0.964, 6.833], [2.523, 9.481, 11.67], [1.494, 2.532, 9.952], [10.127, 7.461, 5.692], [1.277, 8.693, 12.348], [0.096, 8.623, 8.108], [5.405, 4.219, 6.471], [5.258, 4.538, 13.011], [1.073, 3.748, 7.661], [0.381, 2.865, 8.815], [3.674, 9.359, 5.626], [9.28, 3.33, 11.11], [3.021, 3.514, 5.798], [7.803, 8.945, 10.649], [0.8, 4.905, 5.337], [5.148, 5.722, 10.282], [2.312, 5.734, 15.241], [3.807, 1.977, 13.279], [0.868, 6.426, 5.905], [6.456, 3.213, 9.71], [1.425, 3.586, 6.086], [3.498, 0.993, 8.428], [4.831, 1.484, 5.731], [4.603, 10.494, 7.797], [6.772, 0.478, 9.537], [6.742, 6.724, 6.714], [9.913, 8.779, 6.646], [4.023, 2.496, 8.03], [3.452, 0.723, 9.999], [8.427, 4.545, 11.613], [8.496, 9.363, 13.227], [6.673, 5.298, 13.203], [6.857, 8.356, 6.958], [3.836, 6.674, 10.548], [1.817, 7.13, 12.411], [9.703, 3.651, 9.575], [6.555, 6.368, 10.788], [1.055, 6.288, 7.524], [2.308, 6.43, 11.013], [7.561, 5.837, 11.949], [1.317, 7.613, 8.414], [8.813, 8.575, 11.849], [0.813, 2.128, 5.683], [10.386, 8.829, 11.483], [2.126, 0.716, 7.575], [4.364, 0.68, 12.472], [2.7, 2.697, 12.33], [6.137, 9.443, 5.962], [8.435, 1.92, 11.057], [1.381, 7.183, 9.936], [3.871, 10.264, 11.228], [0.117, 3.218, 12.044], [1.937, 4.873, 11.104], [5.452, 5.758, 7.084], [7.146, 1.915, 10.071], [3.242, 7.932, 6.293], [4.287, 6.706, 6.478], [5.126, 9.333, 10.754], [4.372, 2.923, 6.486], [5.309, 5.519, 8.691], [1.616, 3.319, 11.366], [8.622, 7.002, 12.212], [9.552, 1.788, 18.834], [7.816, 5.878, 19.278], [2.597, 3.39, 22.658], [4.348, 4.804, 23.144], [4.348, 6.111, 18.826], [9.602, 3.174, 20.474], [4.347, 10.051, 23.157], [6.102, 5.916, 22.863], [6.084, 8.366, 20.552], [9.596, 3.386, 22.662], [0.847, 4.801, 23.144], [2.563, 8.4, 20.537], [9.274, 6.256, 14.912], [2.597, 0.664, 22.861], [9.578, 8.381, 20.601], [4.346, 8.677, 24.629], [0.78, 0.438, 19.194], [7.844, 3.428, 24.616], [4.412, 0.495, 19.333], [9.231, 8.304, 16.332], [9.598, 2.135, 24.245], [2.597, 8.638, 22.674], [4.344, 3.432, 24.614], [0.848, 10.05, 23.157], [6.114, 9.892, 19.155], [7.697, 0.718, 17.188], [9.593, 4.499, 19.029], [0.454, 5.174, 15.189], [7.872, 9.769, 21.028], [7.849, 4.802, 23.147], [0.847, 6.236, 24.674], [6.212, 7.098, 18.967], [4.348, 0.993, 24.674], [6.095, 3.392, 22.66], [6.095, 8.639, 22.674], [0.857, 4.52, 20.997], [2.367, 7.08, 18.954], [0.848, 0.992, 24.675], [0.85, 3.43, 24.614], [0.14, 3.457, 15.839], [2.598, 7.383, 24.253], [6.011, 4.661, 19.023], [7.853, 6.236, 24.677], [9.597, 0.659, 22.866], [6.1, 0.664, 22.863], [0.831, 7.247, 20.912], [7.845, 4.533, 20.957], [2.643, 4.609, 18.987], [0.819, 9.788, 20.984], [9.599, 5.914, 22.859], [9.596, 8.635, 22.672], [4.348, 6.237, 24.673], [6.078, 3.327, 20.483], [7.846, 10.049, 23.159], [6.098, 2.14, 24.244], [7.826, 7.247, 20.849], [2.699, 3.38, 20.527], [9.591, 7.03, 19.099], [4.352, 2.052, 20.557], [2.598, 2.14, 24.243], [4.323, 9.77, 21.03], [2.596, 5.916, 22.858], [4.373, 4.537, 21.043], [1.068, 2.067, 20.325], [7.877, 0.482, 19.356], [7.848, 0.99, 24.679], [9.599, 7.382, 24.253], [0.848, 8.677, 24.629], [6.099, 7.385, 24.254], [4.304, 7.265, 20.57], [7.843, 8.676, 24.63], [4.322, 5.459, 14.004], [3.818, 6.002, 15.353], [9.571, 9.792, 19.079], [9.504, 0.916, 15.109], [4.836, 4.593, 11.445], [4.264, 7.883, 17.651], [9.683, 9.569, 14.762], [9.576, 2.021, 16.74], [0.092, 6.184, 16.891], [3.992, 7.574, 15.211], [3.756, 8.608, 16.449], [6.684, 1.961, 17.095], [4.537, 9.904, 16.232], [3.384, 1.641, 18.018], [9.178, 6.774, 16.406], [0.885, 0.877, 17.144], [0.798, 5.877, 19.363], [4.4, 5.477, 16.617], [6.208, 1.933, 18.649], [7.812, 2.032, 20.66], [0.9, 9.184, 13.836], [5.541, 1.895, 16.179], [2.61, 9.946, 19.123], [7.734, 3.082, 16.869], [2.863, 0.746, 16.392], [2.307, 9.091, 16.393], [8.02, 6.186, 17.136]]}, "structure_after_r2SCAN": {"cell_angstrom": [10.5, 10.5, 30.0], "elements": "O Si O O O O Si O O O Si O O O Si O O Si O Si O Si O O O Si O Si Si O Si Si O O O O Si O O O O O Si O O O O O Si Si Si Si O O O O O O O O Si O O Si Si Si O O Si O Si O O Hf O Hf Hf Hf Hf O Hf O Hf Hf O O Hf O Hf O Hf O Hf O O Hf O O O Hf O Hf O O O O O O O O O O Hf O O O O O O O O O O O Hf Hf Hf O Hf O O Hf O O O O Hf O Hf O Hf O O O P O O O O Zr Zr O O P P O O P O Zr O O O O O O O Zr O O", "tags": "01010000100110100100010101110100001000111101111011010101101111101001001111221122122112121211222211111221222112212122211112221221111212111222212111111111111111111111111111", "positions_angstrom": [[2.121, 7.28, 5.321], [6.457, 9.398, 9.839], [10.264, 1.556, 8.056], [2.985, 1.642, 14.613], [2.691, 8.242, 7.811], [8.355, 8.876, 6.876], [4.831, 10.38, 6.205], [0.05, 10.174, 6.095], [5.048, 2.976, 13.45], [6.27, 8.581, 8.444], [0.687, 0.964, 6.833], [2.487, 9.482, 11.616], [1.503, 2.544, 9.94], [10.127, 7.461, 5.692], [1.246, 8.716, 12.33], [0.096, 8.623, 8.108], [5.405, 4.219, 6.471], [5.265, 4.488, 12.975], [1.073, 3.748, 7.661], [0.381, 2.865, 8.815], [3.674, 9.359, 5.626], [9.274, 3.357, 11.102], [3.021, 3.514, 5.798], [7.793, 8.96, 10.632], [0.8, 4.905, 5.337], [5.149, 5.706, 10.284], [2.303, 5.643, 15.153], [3.79, 1.952, 13.276], [0.868, 6.426, 5.905], [6.615, 3.241, 9.435], [1.425, 3.586, 6.086], [3.498, 0.993, 8.428], [4.831, 1.484, 5.731], [4.603, 10.494, 7.797], [6.734, 0.491, 9.544], [6.742, 6.724, 6.714], [9.913, 8.779, 6.646], [4.023, 2.496, 8.03], [3.46, 0.732, 9.996], [8.504, 4.636, 11.581], [8.497, 9.474, 13.194], [6.692, 5.216, 13.181], [6.857, 8.356, 6.958], [3.832, 6.63, 10.598], [1.786, 7.156, 12.415], [9.707, 3.652, 9.567], [6.54, 6.375, 10.8], [1.055, 6.288, 7.524], [2.29, 6.426, 11.042], [7.555, 5.86, 11.961], [1.317, 7.613, 8.414], [8.787, 8.619, 11.857], [0.813, 2.128, 5.683], [10.36, 8.814, 11.456], [2.126, 0.716, 7.575], [4.338, 0.642, 12.482], [2.704, 2.674, 12.304], [6.137, 9.443, 5.962], [8.377, 1.976, 11.067], [1.396, 7.168, 9.927], [3.852, 10.254, 11.222], [0.104, 3.179, 12.031], [1.906, 4.873, 11.158], [5.452, 5.758, 7.084], [7.18, 1.942, 9.97], [3.242, 7.932, 6.293], [4.287, 6.706, 6.478], [5.103, 9.321, 10.739], [4.372, 2.923, 6.486], [5.309, 5.519, 8.691], [1.605, 3.306, 11.371], [8.543, 7.071, 12.278], [9.565, 1.872, 18.846], [7.81, 5.982, 19.257], [2.593, 3.481, 22.64], [4.344, 4.895, 23.126], [4.344, 6.211, 18.789], [9.604, 3.286, 20.451], [4.343, 10.142, 23.139], [6.098, 6.007, 22.846], [6.08, 8.468, 20.531], [9.592, 3.477, 22.644], [0.843, 4.892, 23.126], [2.559, 8.493, 20.514], [9.242, 6.305, 14.896], [2.593, 0.755, 22.843], [9.568, 8.466, 20.587], [4.342, 8.768, 24.611], [0.766, 0.517, 19.2], [7.839, 3.519, 24.599], [4.406, 0.593, 19.288], [9.229, 8.379, 16.287], [9.594, 2.226, 24.228], [2.593, 8.729, 22.656], [4.34, 3.523, 24.597], [0.844, 10.14, 23.139], [6.105, 9.989, 19.126], [7.735, 0.787, 17.178], [9.604, 4.587, 18.997], [0.416, 5.221, 15.166], [7.852, 9.861, 21.008], [7.845, 4.893, 23.129], [0.843, 6.327, 24.657], [6.211, 7.207, 18.945], [4.344, 1.084, 24.656], [6.09, 3.482, 22.642], [6.091, 8.73, 22.656], [0.85, 4.625, 20.966], [2.37, 7.197, 18.914], [0.844, 1.082, 24.658], [0.846, 3.521, 24.597], [0.134, 3.522, 15.843], [2.594, 7.474, 24.235], [6.005, 4.76, 19.002], [7.849, 6.326, 24.66], [9.593, 0.75, 22.848], [6.096, 0.755, 22.846], [0.832, 7.342, 20.88], [7.848, 4.63, 20.921], [2.655, 4.716, 18.965], [0.812, 9.886, 20.966], [9.595, 6.005, 22.842], [9.592, 8.726, 22.655], [4.343, 6.328, 24.655], [6.071, 3.432, 20.462], [7.842, 10.14, 23.141], [6.094, 2.23, 24.227], [7.82, 7.337, 20.831], [2.692, 3.503, 20.524], [9.586, 7.132, 19.073], [4.325, 2.164, 20.475], [2.594, 2.231, 24.225], [4.318, 9.868, 20.997], [2.592, 6.007, 22.841], [4.377, 4.637, 21.027], [1.103, 2.169, 20.276], [7.869, 0.58, 19.352], [7.844, 1.081, 24.661], [9.595, 7.473, 24.235], [0.844, 8.768, 24.611], [6.095, 7.476, 24.237], [4.299, 7.361, 20.524], [7.839, 8.767, 24.613], [4.314, 5.458, 13.903], [3.798, 5.974, 15.264], [9.556, 9.88, 19.078], [9.502, 1.035, 15.052], [4.897, 4.509, 11.386], [4.289, 7.908, 17.526], [9.663, 9.681, 14.746], [9.573, 2.077, 16.736], [0.093, 6.265, 16.855], [3.912, 7.549, 15.102], [3.707, 8.596, 16.337], [6.712, 2.026, 17.063], [4.444, 9.894, 16.024], [3.412, 1.634, 17.881], [9.171, 6.854, 16.377], [0.824, 0.865, 17.118], [0.801, 5.987, 19.324], [4.4, 5.477, 16.524], [6.211, 2.022, 18.606], [7.798, 2.132, 20.643], [0.871, 9.261, 13.799], [5.616, 1.91, 16.104], [2.598, 10.032, 19.093], [7.753, 3.157, 16.855], [2.774, 0.707, 16.34], [2.244, 9.035, 16.366], [8.021, 6.273, 17.12]]}, "run_times": ["melt and quench of 2 cells with the learned potential PET-MAD, 64 runs (170 atoms): 2,089 to 5,265 s each on 4 vCPUs (AMD EPYC, Intel Xeon).", "r²SCAN relaxation, 128 runs (170 atoms): 126 to 1,198 s each on 16 vCPUs (AMD EPYC, Intel Xeon).", "HSE06 single point, 4 runs (170 atoms): 763 to 935 s each on 16 vCPUs (Intel Xeon)."]}